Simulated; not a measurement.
{"formula": "MgVIr2", "space_group": "P4/mmm", "property": "plasma frequency and Fermi velocity", "method": {"name": "r²SCAN", "program": "The DFT code and BoltzTraP2 26.3.1", "known_error": "In our tests on 28 metals, its plasma frequencies missed the measured ones by 13% in the median and were mostly too high, most of all in the magnets Fe and FeSn, at 1.7 and 2.6 times the measured."}, "notes": ["BoltzTraP2 interpolated the bands from 315 irreducible k-points. The sums over the Fermi surface are at 300 K, without spin–orbit coupling. The plasma frequency is Drude's, unscreened. All electrons are taken to have one mean free path λ, which isn't calculated. Correlations that make electrons heavier are left out.", "These are the figures of the magnetic order that is given, and can change much with that order.", "The remaining notes are on the crystal's structure and ground state.", "r²SCAN can give a metal moments that are too large, or that the real one lacks, and can choose the wrong order."], "caution": "The crystal's structure or ground state is in some doubt; see the notes after the results.", "structure": {"cell": {"a": 2.892, "c": 6.887}, "sites": [["Mg", "1a", 0, 0, 0], ["V", "1b", 0, 0, 0.5], ["Ir", "2h", 0.5, 0.5, 0.2702]], "relaxed_in": "r²SCAN", "starting_structure": "a calculated one from the Alexandria database"}, "values": {"plasma_frequency_eV": 6.03, "rms_fermi_velocity_1e5_m_per_s": 5.83, "resistivity_times_mean_free_path_1e-16_ohm_m2": 8.73, "lowest_plasma_frequency_eV": 5.31, "highest_plasma_frequency_eV": 7.25, "resistivity_times_mean_free_path_along_best_axis_1e-16_ohm_m2": 6.16, "resistivity_times_mean_free_path_along_worst_axis_1e-16_ohm_m2": 11.0, "spin_polarisation_of_current_percent": -1}, "ground_state": {"method": "r²SCAN", "program": "dft", "energy_above_hull_meV_per_atom": 8, "magnetic_order": "ferromagnetic", "kind_of_order_is_decided_in_this_method": false}, "notes_on_the_results": {"notes": ["The plasma frequency is 5.31 eV in the ab plane and 7.25 along c, with a root mean square of 6.03.", "The resistivity times λ is 11.0 × 10⁻¹⁶ Ω m² in the ab plane and 6.16 along c, with a harmonic mean of 8.73.", "The mean plasma frequency is 4.24 eV for the majority spin and 4.28 eV for the minority spin, which add in squares. In these sums the two spins have 0.35 and 0.24 states per eV and atom, with root-mean-square velocities of 5.33 and 6.49 × 10⁵ m/s. With one relaxation time, the current's spin polarisation is 1%, in favour of the minority spin.", "The remaining notes are on the crystal's structure and ground state.", "Learned potentials relaxed some other structures of this formula and put them higher, and DFT didn't calculate them, so one may still be lower.", "The magnetic order is undecided, since the lowest states are too close to rank with confidence."]}, "run_times": {"this_property": ["r²SCAN single point with band energies, 3 runs (4 atoms, 3,888 k-points, spin-polarised): from 12 s (bands at 135 k-points) to 29 s (bands at 315 k-points) on 16 vCPUs, summing to 61 s.", "BoltzTraP2, band interpolation and Boltzmann transport, 2 runs (4 atoms, 15 bands): 26 s (135 irreducible k-points) and 33 s (315 irreducible k-points) on 4 vCPUs (AMD EPYC).", "Together these used 20 vCPU-minutes."]}}